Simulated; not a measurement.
{"formula": "Zn3P2S8", "space_group": "P-4n2", "property": "Seebeck coefficient against doping and temperature", "of": {"carriers": "holes"}, "method": {"name": "Boltzmann equation at a constant relaxation time, on HSE06's bands with spin–orbit coupling, as our own script fitted them to its levels and r²SCAN's", "program": "The DFT code and BoltzTraP2 26.3.1", "known_error": "In our only tests with gaps over 1 eV in r²SCAN, on three oxides and TiCoSb, whose gaps reach 2.2 eV, it fell short of all 14 measured coefficients, typically by a third. Our checks add no k-points between the lines that a note describes, so a value can occasionally be off by several times what they show, above all where many bands cross near an edge, as in a supercell."}, "notes": ["Each mass is that of one parabolic band with as many holes and the same conductivity or Seebeck coefficient.", "The values without an axis are for grains of all orientations side by side.", "While one sign of carrier conducts, the coefficient depends on how the relaxation time changes with energy, and not on its length. The second set of values has scattering in proportion to the density of states, which in doped crystals missed measurements by more, nearly always falling short, and sometimes had the wrong sign.", "The highest power factor is sought among the dopings of 10¹⁷ to 10²¹ per cm³ that give the coefficient the carriers' own sign, and leave the Fermi level within 0.5 eV of the gap.", "Doping only moves the Fermi level in the static crystal's bands, which is crude at 10²¹ per cm³. Phonon drag and polarons are left out, and whether the crystal can be so doped or so heated isn't calculated.", "The remaining notes are on the crystal's structure and ground state.", "The gap in r²SCAN is typically 20 to 30% too narrow, by our tests."], "values": {"net_doping_per_cm3": [1e+18, 1e+19, 1e+20, 1e+21], "seebeck_coefficient_microvolt_per_K": {"300 K": [511, 316, 145, 60], "600 K": [639, 442, 254, 111], "900 K": [717, 519, 324, 153]}, "seebeck_coefficient_with_scattering_by_density_of_states_microvolt_per_K": {"300 K": [446, 251, 77, -35], "600 K": [550, 353, 162, 8], "900 K": [624, 425, 230, 57]}, "seebeck_coefficient_by_axis_microvolt_per_K": {"a": {"300 K": [509, 314, 143, 62], "600 K": [641, 444, 257, 120], "900 K": [725, 527, 333, 165]}, "c": {"300 K": [514, 319, 147, 57], "600 K": [637, 440, 251, 100], "900 K": [707, 509, 314, 137]}}, "conductivity_over_relaxation_time_1e18_per_ohm_m_s": {"300 K": [0.022, 0.22, 2.0, 10], "600 K": [0.014, 0.14, 1.3, 7.9], "900 K": [0.0087, 0.087, 0.83, 6.2]}, "conductivity_over_relaxation_time_by_axis_1e18_per_ohm_m_s": {"a": {"300 K": [0.018, 0.18, 1.6, 8.1], "600 K": [0.011, 0.11, 1.0, 6.4], "900 K": [0.0072, 0.071, 0.69, 5.2]}, "c": {"300 K": [0.031, 0.31, 2.8, 15], "600 K": [0.019, 0.19, 1.8, 11], "900 K": [0.012, 0.12, 1.1, 8.2]}}, "fermi_level_below_the_valence_band_top_eV": {"300 K": [-0.09, -0.03, 0.05, 0.18], "600 K": [-0.26, -0.14, -0.01, 0.14], "900 K": [-0.46, -0.29, -0.1, 0.1]}, "conductivity_mass_in_electron_masses": {"300 K": [1.3, 1.3, 1.4, 2.7], "600 K": [2.0, 2.0, 2.2, 3.6], "900 K": [3.2, 3.2, 3.4, 4.5]}, "seebeck_mass_in_electron_masses": {"300 K": [1.1, 1.2, 1.3, 2.0], "600 K": [1.5, 1.6, 1.6, 2.0], "900 K": [1.9, 1.9, 1.9, 2.1]}, "highest_power_factor_over_relaxation_time_1e10_W_per_m_K2_s": {"300 K": null, "600 K": 11, "900 K": 15}, "doping_at_that_power_factor_per_cm3": {"300 K": null, "600 K": 5e+20, "900 K": 7e+20}, "seebeck_coefficient_at_that_power_factor_microvolt_per_K": {"300 K": null, "600 K": 152, "900 K": 173}, "with_a_coefficient_of_at_least_100_microvolt_per_K": {"highest_power_factor_over_relaxation_time_1e10_W_per_m_K2_s": {"300 K": 4.2}, "doping_at_that_power_factor_per_cm3": {"300 K": 2e+20}, "seebeck_coefficient_at_that_power_factor_microvolt_per_K": {"300 K": 103}}, "gap_of_these_bands_eV": 3.46}, "structure": {"cell": {"a": 7.833, "c": 9.096}, "sites": [["Zn", "2a", 0, 0, 0], ["Zn", "4h", 0, 0.5, 0.0154], ["P", "4f", 0.2423, 0.2577, 0.25], ["S", "8i", 0.0235, 0.7485, 0.8622], ["S", "8i", 0.0312, 0.237, 0.3749]], "relaxed_in": "r²SCAN", "starting_structure": "a measured one from the Crystallography Open Database"}, "ground_state": {"method": "r²SCAN", "program": "dft", "energy_above_hull_meV_per_atom": 0, "magnetic_order": "none"}, "notes_on_the_results": {"notes": ["The bands are r²SCAN's, corrected by a fit to HSE06's own levels at 34 k-points. Near the edges the fit misses a point that is left out of it by about 4 meV, on average.", "The bands have a gap of 3.46 eV, against a gap of 2.72 eV in r²SCAN with spin–orbit coupling.", "Within 0.3 eV of their top, the valence bands have maxima at Γ (one valley), at Γ (one valley, 0.11 eV lower), at a point near k = (0.5, 0.31, 0) (one valley, 0.23 eV lower) and at R (2 valleys, 0.27 eV lower). Here k is in the reciprocal axes of the conventional cell. Valleys with a barrier of under 15 meV between them count as one. Where two bands cross, the interpolation can make the crossing look like a valley.", "The sums count the calculated bands' states within 1.2 eV of the band edges, with BoltzTraP2's limit on the Fermi function's argument (fd._FD_XMAX) set to 60. For the second set, our script finds the mean squared velocity at each energy in bins of 0.005 meV, on up to eight randomly shifted k-meshes.", "BoltzTraP2 interpolated the bands from 216 k-points that symmetry leaves distinct, and misses further points near the edges by about 2 meV. The crystal's lattice planes lie up to 9.1 Å apart, so each k-point near a band edge was put on a line of 16 across the zone, at right angles to those planes. As a check, the sums were repeated with lines of half as many, and with a Fourier series that is smoother from one line to the next, each time with other random shifts. That changes the given tables of Seebeck coefficients and conductivities by 3% or less, with a coefficient's size taken as at least 86 μV/K and at most 500. Any that it changes by over 5%, or doesn't give, is null, as is an axis's coefficient wherever its conductivity is. So is any mass or power factor that rests on one, or itself changes by over 10%, or whose best doping isn't settled."]}, "run_times": {"this_property": ["r²SCAN+SOC single point with band energies, 3 runs (26 atoms, 3×3×3 k-mesh): from 19 s (bands at 4 k-points) to 86 s (bands at 50 k-points) on 16 vCPUs (AMD EPYC), summing to 2.4 min.", "Gaussian-process model of a hybrid's correction to the bands, 3 runs: 1 to 2 s each on 4 vCPUs (AMD EPYC), summing to 5 s.", "HSE06+SOC single point with band energies, 4 runs (26 atoms, 8 k-points, light settings): from 2.5 min (bands at 6 k-points) to 6.7 min (bands at 9 k-points) on 32 vCPUs, summing to 15 min.", "r²SCAN+SOC single point with band energies, 3 runs (26 atoms, 3×3×3 k-mesh): from 98 s (bands at 61 k-points) to 5.5 min (bands at 60 k-points) on 16 vCPUs (Intel Xeon), summing to 11 min.", "BoltzTraP2, band interpolation and Boltzmann transport, 3 runs (26 atoms, 40 bands): from 23 s (120 irreducible k-points) to 24 s (216 irreducible k-points) on 4 vCPUs (Intel Xeon), summing to 71 s.", "BoltzTraP2, band interpolation and search for valleys (26 atoms, 40 bands, 41 irreducible k-points): 2 s on 4 vCPUs (Intel Xeon).", "Together these used 12 vCPU-hours."]}}